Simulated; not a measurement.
{"formula": "Hf2TeS6", "space_group": "C2/m", "property": "large polarons", "method": {"name": "r²SCAN+rVV10, by Fröhlich's model and Feynman's solution of it, from the band masses, the Born charges and the vibrations at Γ, with the response to a field in r²SCAN", "program": "dft", "known_error": "In our tests on six simple semiconductors and halides, the electrons' coupling lay within 20% of the value that follows from measurements in five (listed by Devreese, arXiv:cond-mat/0004497) and was half of it in CuCl (whose measured phonon we took from memory), and holes, edges of d or f bands and compounds of Pb, Bi or Po weren't tested."}, "notes": ["Spin–orbit coupling is left out. Where an edge is made of the levels of Hf or Te, other than s levels, it can change that carrier's mass severalfold, and the other values change with the mass.", "Masses are in electron masses, at the polar phonons' energy from each band edge, and α is the Fröhlich coupling. The model leaves out short-range forces, which can trap a carrier whatever its α.", "Here k is in the reciprocal vectors of the cell that is given.", "The remaining notes are on the crystal's structure and ground state.", "The gap in r²SCAN+rVV10 is typically 20 to 30% too narrow, by our tests."], "caution": "Some of these results are doubtful; see the notes after them.", "values": {"electron_frohlich_coupling": 1.92, "electron_polaron_binding_meV": 57, "electron_polaron_mass_m_e": 1.0, "hole_frohlich_coupling": 2.31, "hole_polaron_binding_meV": 67, "hole_polaron_mass_m_e": 1.9, "mean_longitudinal_polar_phonon_meV": 28}, "structure": {"cell": {"a": 16.123, "b": 3.676, "c": 7.354, "beta": 102.36}, "sites": [["Hf", "4i", 0.3307, 0, 0.6625], ["Te", "2a", 0, 0, 0], ["S", "4i", 0.1673, 0, 0.0951], ["S", "4i", 0.1698, 0, 0.5785], ["S", "4i", 0.4932, 0, 0.7389]], "relaxed_in": "r²SCAN+rVV10", "starting_structure": "a calculated one from the Alexandria database"}, "ground_state": {"method": "r²SCAN+rVV10", "program": "dft", "energy_above_hull_meV_per_atom": 71, "magnetic_order": "none"}, "notes_on_the_results": {"notes": ["ε∞ is 8.94 and ε₀ is 60.8, and 1/ε∞ − 1/ε₀, as a mean over directions, is 0.0925. The longitudinal polar modes that screen most lie between 18 and 40 meV.", "Electrons, at a point near k = (0.7, 0, 0): the conductivity mass is 0.56, and α uses ⟨√m⟩² = 0.89. Summed over the polar modes, α is 1.92, and with a mean phonon of 29 meV the length √(ħ/2mω) is 12.2 Å. The polaron is bound by 56.9 meV, and its mass is 1.0. With the band's anisotropy, the coupling adds to the polaron's mass, to first order, as α = 2.91 would in a round band. By direction and band, the masses run from about 0.26 to 99 or more, so one mass stands for them only roughly. The band is no ellipsoid, and by a rough estimate its warping could change the polaron's mass by a tenth to a fifth.", "Holes, at a point near k = (0.11, 0.09, −0.5): the conductivity mass is 1.1, and α uses ⟨√m⟩² = 1.2. Summed over the polar modes, α is 2.31, and with a mean phonon of 28 meV the length √(ħ/2mω) is 10.8 Å. The polaron is bound by 66.5 meV, and its mass is 1.9. With the band's anisotropy, the coupling adds to the polaron's mass, to first order, as α = 2.59 would in a round band. By direction and band, the masses run from about 0.67 to 3.3 or more, so one mass stands for them only roughly. Another valley at a point near k = (1, 0.18, −0.5), 0.06 eV further from the gap, is left out.", "Each band within 0.12 eV of an edge is calculated out to 0.4 Å⁻¹ from it, and interpolated smoothly between the calculated directions. The conductivity mass is from the carriers' mean squared speed in those bands, by Boltzmann's weights. Their kT is set to two fifths of the phonons' energy, so that a parabolic band's current would be carried at that energy.", "For the coupling and the range of masses, a band is taken as a parabola in each direction, which understates α and the polaron's mass where it flattens further out. Where it doesn't reach the phonons' energy, the parabola is fitted where it comes nearest to that, and is rough. In the coupling, a split-off band counts by its Boltzmann factor at 300 K, or is left out if it's over 0.04 eV away and flat in some direction. A polaron's mass is the conductivity mass times the factor that Feynman's whole solution gives for the ellipsoid that best fits its band.", "With so narrow a calculated gap, ε∞ and a light band's mass can be far off, and the polarons' values with them."]}, "run_times": {"this_property": ["r²SCAN+rVV10 finite-difference Γ-point phonons with their ground state (9 atoms, 80 k-points): 71 s on 16 vCPUs (Intel Xeon).", "r²SCAN DFPT permittivity and Born charges with their ground state (9 atoms, 80 k-points, further k-points of its own for the field's response): 30 s on 16 vCPUs (AMD EPYC).", "r²SCAN+rVV10 single point with band energies, 2 runs (9 atoms, 36 k-points): 11 s (bands at 197 k-points) and 19 s (bands at 393 k-points) on 16 vCPUs (Intel Xeon).", "r²SCAN+rVV10 single point with band energies, 4 runs (9 atoms, 36 k-points): from 10 s (bands at 1 k-point) to 11 s (bands at 6 k-points) on 4 vCPUs (Intel Xeon), summing to 42 s.", "r²SCAN+rVV10 single point with band energies (9 atoms, 36 k-points, bands at 197 k-points): 66 s on 4 vCPUs (Intel Xeon).", "Together these used 42 vCPU-minutes."]}}